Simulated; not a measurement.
{"formula": "La10Ga3Bi3", "space_group": "P-62m", "property": "plasma frequency and Fermi velocity", "method": {"name": "r²SCAN", "program": "The DFT code and BoltzTraP2 26.3.1", "known_error": "In our tests on 28 metals, its plasma frequencies missed the measured ones by 13% in the median and were mostly too high, most of all in the magnets Fe and FeSn, at 1.7 and 2.6 times the measured."}, "notes": ["BoltzTraP2 interpolated the bands from 98 irreducible k-points. The sums over the Fermi surface are at 300 K, without spin–orbit coupling. The plasma frequency is Drude's, unscreened. All electrons are taken to have one mean free path λ, which isn't calculated. Correlations that make electrons heavier are left out."], "structure": {"cell": {"a": 9.386, "c": 6.981}, "sites": [["La", "3f", 0.2374, 0, 0], ["La", "3g", 0.7544, 0, 0.5], ["La", "4h", "1/3", "2/3", 0.2197], ["Ga", "3f", 0.6077, 0, 0], ["Bi", "3g", 0.3943, 0, 0.5]], "relaxed_in": "r²SCAN", "starting_structure": "a calculated one from the Alexandria database"}, "values": {"plasma_frequency_eV": 1.54, "rms_fermi_velocity_1e5_m_per_s": 1.9, "resistivity_times_mean_free_path_1e-16_ohm_m2": 41.7, "lowest_plasma_frequency_eV": 1.1, "highest_plasma_frequency_eV": 1.72, "resistivity_times_mean_free_path_along_best_axis_1e-16_ohm_m2": 34.7, "resistivity_times_mean_free_path_along_worst_axis_1e-16_ohm_m2": 69.9}, "ground_state": {"method": "r²SCAN", "program": "dft", "energy_above_hull_meV_per_atom": 67, "magnetic_order": "none"}, "notes_on_the_results": {"notes": ["The plasma frequency is 1.72 eV in the ab plane and 1.10 along c, with a root mean square of 1.54. On their own k-mesh, these sums have 0.84 states per eV and atom at the Fermi level.", "The resistivity times λ is 34.7 × 10⁻¹⁶ Ω m² in the ab plane and 69.9 along c, with a harmonic mean of 41.7."]}, "run_times": {"this_property": ["r²SCAN single point with band energies, 5 runs (16 atoms, 150 k-points): from 33 s (bands at 20 k-points) to 3.0 min (bands at 320 k-points) on 16 vCPUs (Intel Xeon), summing to 7.5 min.", "BoltzTraP2, band interpolation and Boltzmann transport, 3 runs (16 atoms, 11 bands): from 2 s (48 irreducible k-points) to 3 s (20 irreducible k-points) on 4 vCPUs (AMD EPYC), summing to 7 s.", "Together these used 2.0 vCPU-hours."]}}